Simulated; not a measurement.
{"formula": "Sc2TeSe2", "space_group": "Immm", "property": "self-trapping of a carrier as a small polaron", "of": {"carrier": "hole"}, "method": {"name": "r²SCAN+rVV10 supercell at one k-point, searched from several distortions in PBEsol, with the carrier's self-interaction avoided by taking its energy from an orbital of the distorted, neutral cell and its forces from a run with a twentieth of it, and corrected for the cell's size", "program": "VASP 6.6.1, with our DFT code for the permittivities, and pydefect 0.10.1 for the correction", "known_error": "In 34 cases in oxides and halides, of which only three were free holes, it agreed with measurement on whether a carrier traps itself."}, "notes": ["A starting distortion around a single atom was calculated for Te and Se, and for no other element.", "The values leave out spin–orbit coupling.", "The remaining notes are on the crystal's structure and ground state.", "Without spin–orbit coupling, a narrow gap in r²SCAN+rVV10 of a compound of Sb, Te, Hg or Tl can be too wide as well as too narrow.", "With spin–orbit coupling a gap in r²SCAN+rVV10 is usually too narrow, so it needn't be nearer the real one than the gap without."], "values": {"trapping_energy_eV": 0.0}, "structure": {"cell": {"a": 3.96, "b": 5.354, "c": 12.522}, "sites": [["Sc", "4i", 0, 0, 0.1687], ["Te", "2b", 0, 0.5, 0.5], ["Se", "4j", 0.5, 0, 0.3142]], "relaxed_in": "r²SCAN+rVV10", "starting_structure": "a calculated one, made by putting other elements into a structure from the Materials Project or the Crystallography Open Database and relaxing it with the learned potential PET-OMat"}, "ground_state": {"method": "r²SCAN+rVV10", "program": "our DFT code", "energy_above_hull_meV_per_atom": 33, "magnetic_order": "none"}, "notes_on_the_results": {"notes": ["The supercell has 50 atoms, and its images lie 11.4 Å apart. In that cell, at one mean-value k-point, away from Γ, VASP relaxed four starting distortions with PBEsol, and then with r²SCAN+rVV10 the lowest that stayed localised and the likeliest that didn't. In r²SCAN+rVV10, at that k-point, the undistorted cell's highest filled orbital is 42% on Te, 38% on Se and 20% on Sc, counting only what lies within spheres about the atoms.", "No self-trapped hole was found. Held on a single Te (one with 4 Sc neighbours), it costs 0.39 eV more than a free hole at the valence-band top, and is on the verge of spreading out. So the trapping energy is given as 0. A large polaron, wider than the cell, isn't ruled out."]}, "run_times": {"this_property": ["Our DFT code, r²SCAN single point, 2 runs (5 atoms): 7 s (72 k-points) and 12 s (320 k-points) on 4 vCPUs (AMD EPYC).", "Our DFT code, r²SCAN single point with band energies, 2 runs (5 atoms, 72 k-points): 8 s (bands at 28 k-points) and 10 s (bands at 78 k-points) on 4 vCPUs (AMD EPYC).", "Our DFT code, r²SCAN DFPT Γ-point phonons, permittivity and Born charges with their ground state (5 atoms, 135 k-points, further k-points of its own for the field's response): 27 s on 16 vCPUs (AMD EPYC).", "pydefect, finite-size charge corrections, 2 runs: 2 to 3 s each on 4 vCPUs (AMD EPYC)."]}}